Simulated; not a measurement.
{"formula": "Ti2FePt2CuAl2", "space_group": "P-4m2", "property": "Bader charges", "method": {"name": "r²SCAN, with Bader's analysis of the density", "program": "our DFT code", "known_error": "In our tests on over 100 crystals, our DFT code's and VASP's mean charges of an element differed by 0.01 e in the median, and by about 0.3 e at most, in perchlorates, where our DFT code's match a calculation with all the electrons."}, "notes": ["Sites are numbered by element in the order of the structure's list, and are given only where an element's atoms differ by 0.05 e or more.", "A Bader charge is not an oxidation state: in a salt it's usually smaller, and in an alloy it also counts how the atoms share the space.", "Our own script averages the atoms' charges, and gives any maximum of the density on a bond between two like atoms of a non-metal or metalloid to those atoms.", "Electrons between the atoms, as in an electride, count as an atom's unless the density has a maximum there.", "The values leave out spin–orbit coupling.", "The remaining notes are on the crystal's structure and ground state.", "r²SCAN can give a metal moments that are too large, or that the real one lacks, and can choose the wrong order."], "structure": {"cell": {"a": 4.306, "c": 6.102}, "sites": [["Ti", "2g", 0, 0.5, 0.2451], ["Fe", "1a", 0, 0, 0], ["Pt", "1b", 0.5, 0.5, 0], ["Pt", "1d", 0, 0, 0.5], ["Cu", "1c", 0.5, 0.5, 0.5], ["Al", "2g", 0, 0.5, 0.7509]], "relaxed_in": "r²SCAN", "starting_structure": "a calculated one from the Open Quantum Materials Database"}, "values": {"mean_charges_e": {"Ti": 1.48, "Fe": -0.51, "Pt": -2.69, "Cu": -0.59, "Al": 1.76}, "charges_of_unlike_sites_e": {"Pt1": -2.71, "Pt2": -2.66}, "mean_basin_volumes_Å3": {"Ti": 9.3, "Fe": 14.7, "Pt": 25.9, "Cu": 14.6, "Al": 6.7}}, "ground_state": {"method": "r²SCAN", "program": "our DFT code", "energy_above_hull_meV_per_atom": 0, "magnetic_order": "antiferromagnetic"}, "run_times": {"this_property": ["Our DFT code, r²SCAN single point with Bader charges (16 atoms, 392 k-points, spin-polarised): 64 s on 16 vCPUs (AMD EPYC)."]}}